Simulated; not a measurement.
{"step": "H2O2* → 2 OH*", "covered_by": "CH2CHCH2*, 3 in the cell, or 3.0 a nm²", "face": "Rh(111)", "about": "Part of a network of reactions for the thermal atomic layer deposition of Rh on itself. The slab was cut from the crystal at rev-vdW-DF2's lattice (a = 3.811 Å), and is 6.6 Å thick, with its lowest 50% of atoms held. In rev-vdW-DF2's tests of this slab with Cl, CO and an adatom, a finer k-mesh than the energies' moved an energy of adsorption by up to 0.01 eV (0.6%), a wider cell (where the site was the same) by 0.04 eV (2.1%), and more held layers by 0.06 eV (3.0%), where the percentages are of those energies' mean size. The clean slab has no moment in rev-vdW-DF2, but r²SCAN+rVV10 has a magnetic state that is 3 meV an atom lower, which isn't used.", "method": "Plane-wave PAW DFT in our DFT code. rev-vdW-DF2 made the structures and vibrations, from starts that learned potentials proposed, and r²SCAN+rVV10, optB88-vdW and RPBE are single points on those structures. optB88-vdW is close kin to rev-vdW-DF2, so their agreement shows little. RPBE has no dispersion, so it binds large fragments too weakly, to the slab and to each other. A star marks what is adsorbed. Energies are electronic, with no zero-point energy unless they say so. PET-MAD ran with D3 dispersion. The slab is Rh64, with its lowest 32 atoms held, in a cell of 1.01 nm² by 22.5 Å, with a dipole correction. Its k-mesh is 2×2 shifted for structures and 3×3 shifted for energies, which are extrapolated from a Gaussian smearing of 0.2 eV. Each energy had a search for lower electronic states. rev-vdW-DF2's also tested for a magnet, and the other methods have spin only where it found one. In a bond or a structure the slab's atoms are marked (s) and the layer's (l), and z is from the slab's highest atom under the layer alone. Atoms count as bonded within 1.22 times the sum of their covalent radii plus 0.1 Å, and hollows of different stacking aren't told apart. Wavenumbers are with the slab held still, so by the reduced mass the stretch of a bond to one of its atoms is too low, by up to about half where that atom is much the lighter. The layer is held still too, so the stretch of a heavy atom's bond to one of its light atoms can be several times too low. The layer's copies are spectators, and whatever the equation names is added to them. Every structure has that same count, which stay whole on the slab but are arranged anew, and its energy is taken against the layer alone, as its own search arranged it, which needn't be the lowest way. What is added can squeeze the spectators into the rest of a small cell, which can cost more than on a wide face at this coverage. Only a metal atom that is added, bare or in a complex, may bond to spectators, and not if one of its ligands is their like. Any other bond to one counts as another species, and so as another step. Whether such a layer would form, or last at a process's temperature, isn't tested here. Each reactant and product is at its lowest found, in a cell of its own with the whole layer.", "the_layer_alone_in_rev-vdW-DF2": {"copies_by_their_bonds": {"C to 1 Rh (×3)": 3}}, "search": "The learned potential PET-MAD began 18 scans and 40 guesses with the bonds half made, tried tops in 112 further arrangements of the spectators, and refined the lowest. DFT tried 3 of its lowest paths, and a lower one may exist. Moves between sites, of the spectators too, are taken to be faster than the step.", "known_errors": ["Against 15 barriers of small molecules on Ru, Rh, Ir and NiAl, derived from measurements (three are those of functionals that match molecular beams, one of them RPBE), the mean absolute error was 0.41 eV (46% of the mean size) in rev-vdW-DF2, 0.50 (55%) in r²SCAN+rVV10, 0.35 (39%) in optB88-vdW and 0.16 (18%) in RPBE. On average rev-vdW-DF2 put the 7 from the gas 0.56 eV (77%) too low, the 5 splittings on the surface 0.29 eV (31%) too low and the 3 recombinations 0.28 eV (22%) too high. In rev-vdW-DF2, 29 differences between them of over 0.2 eV (0.87 on average) were 58% off, and 86% had the right sign. So rev-vdW-DF2 missed our pass mark (0.2 eV and 25%, with differences under 50% off and 85% right in sign). RPBE met it. Trends between faces are barely tested. No measured case had a halogen, a precursor or a large ligand, or was on Mo or a silicide.", "That check is of clean faces. Among spectators only two values were checked, water's binding among O on Ru and CO's barrier to burning among O on Rh (with 0.44 of a layer, against the measured 0.5), and the mean absolute error was 0.18 eV (20% of the mean size) in rev-vdW-DF2, 0.33 (37%) in r²SCAN+rVV10, 0.18 (21%) in optB88-vdW and 0.27 (30%) in RPBE. These are too few for a pass.", "A lower arrangement may exist. A fragment that is no step's reactant has seldom had such a start.", "Of 161 random states and tops on covered faces, a search twice as long from another seed found one lower by over 0.1 eV for 29 (18%), by 1.12 eV at most, and only a higher one for 25. It found one for 1 of the 2 that had none.", "In 14 random cases with no spin in the narrower cells, VASP's r²SCAN+rVV10 gave the saddles' heights over their two ends within 0.008 eV of this program's on average (1.0% of their mean size), and 0.04 eV at worst."], "outcome": "The top is a saddle that was converged on DFT's forces, with a negative curvature along its mode. DFT relaxations from its two sides gave the structures before and after it. Those could stop at 0.05 eV/Å, so either may be a shelf and no true minimum.", "top_above_the_reactants_eV": {"covered": {"rev-vdW-DF2": 0.03, "r²SCAN+rVV10": 0.1, "optB88-vdW": 0.02, "RPBE": 0.09, "range": "0.08 eV, of values near zero (0.08 eV without RPBE)"}, "clean": {"rev-vdW-DF2": 0.04, "r²SCAN+rVV10": 0.04, "optB88-vdW": 0.03, "RPBE": 0.1}}, "top_above_the_free_molecule_eV": {"covered": {"rev-vdW-DF2": -0.56, "r²SCAN+rVV10": -0.66, "optB88-vdW": -0.61, "RPBE": 0.31, "range": "0.97 eV, 181% of their mean size (0.10 eV without RPBE)", "signs": "differ, but only by RPBE's"}, "clean": {"rev-vdW-DF2": -0.6, "r²SCAN+rVV10": -0.75, "optB88-vdW": -0.62, "RPBE": 0.03}}, "top_above_the_products_eV": {"covered": {"rev-vdW-DF2": 2.78, "r²SCAN+rVV10": 3.17, "optB88-vdW": 2.75, "RPBE": 2.27, "range": "0.90 eV, 33% of their mean size (0.42 eV without RPBE)"}, "clean": {"rev-vdW-DF2": 2.88, "r²SCAN+rVV10": 3.24, "optB88-vdW": 2.87, "RPBE": 2.46}}, "reaction_energy_eV": {"covered": {"rev-vdW-DF2": -2.75, "r²SCAN+rVV10": -3.07, "optB88-vdW": -2.73, "RPBE": -2.18, "range": "0.89 eV, 33% of their mean size (0.34 eV without RPBE)", "signs": "agree"}, "clean": {"rev-vdW-DF2": -2.84, "r²SCAN+rVV10": -3.21, "optB88-vdW": -2.83, "RPBE": -2.35}}, "rise_of_the_top_from_the_clean_face_eV": {"rev-vdW-DF2": 0.03, "r²SCAN+rVV10": 0.1, "optB88-vdW": 0.01, "RPBE": 0.28, "range": "0.27 eV, 257% of their mean size (0.09 eV without RPBE)", "signs": "too near zero to tell"}, "rates": {"about": "By transition-state theory, at kT/h over the highest in free energy of the top and the two sides, with no tunnelling, diffusion or count of equivalent paths. Where two fragments meet, a constant is per site, and is to be multiplied by both coverages. The adsorbate's atoms vibrate harmonically on a rigid slab, with imaginary modes and those under 50 cm⁻¹ raised to that, which understates the entropy of what is loosely bound. They leave out the layer's own vibrations and the entropy of its arrangements.", "°C": [200, 300, 400], "forward": {"rev-vdW-DF2_zero_point_change_to_the_top_eV": -0.04, "rev-vdW-DF2_prefactor_over_the_top_at_300_°C_per_s": "1.6e+13", "log10_rate_constant_per_s": {"rev-vdW-DF2": [13.0, 13.1, 13.1], "r²SCAN+rVV10": [12.5, 12.7, 12.8], "optB88-vdW": [13.0, 13.1, 13.1], "RPBE": [12.7, 12.8, 12.9], "range": [0.5, 0.4, 0.3], "range_without_RPBE": [0.5, 0.4, 0.3]}}, "backward": {"rev-vdW-DF2_zero_point_change_to_the_top_eV": -0.04, "rev-vdW-DF2_prefactor_over_the_top_at_300_°C_per_s": "9.0e+13", "log10_rate_constant_per_s": {"rev-vdW-DF2": [-15.6, -10.4, -6.7], "r²SCAN+rVV10": [-19.5, -13.6, -9.5], "optB88-vdW": [-15.3, -10.2, -6.6], "RPBE": [-9.9, -5.7, -2.7], "range": [9.6, 7.9, 6.8], "range_without_RPBE": [4.2, 3.4, 2.9]}}, "from_the_gas": {"about": "Of an ideal gas that is trapped at every collision, and then either leaves or takes this step, on 15 sites a nm². It assumes a free way to where the path begins, which may be a ready hole in the layer, so the real chance may be orders of magnitude lower.", "collisions_per_site_and_s_at_10_Pa": [14000.0, 13000.0, 12000.0], "log10_chance_per_collision_if_the_way_in_is_free": {"rev-vdW-DF2": [0.0, 0.0, 0.0], "r²SCAN+rVV10": [0.0, 0.0, 0.0], "optB88-vdW": [0.0, 0.0, 0.0], "RPBE": [-6.0, -5.3, -4.8], "range": [6.0, 5.3, 4.8], "range_without_RPBE": [0.0, 0.0, 0.0]}}}, "in_rev-vdW-DF2": {"apart": {"H2O2*": "O to 1 Rh", "OH*": "O to 2 Rh"}, "along_the_path": {"before": {"eV_against_the_top_on_the_structures_mesh": -0.04, "parting_O1–O3_Å": 1.49, "bonded": "O to 1 Rh"}, "top": {"eV_against_the_top_on_the_structures_mesh": 0.0, "parting_O1–O3_Å": 1.65, "bonded": "O to 1 Rh"}, "after": {"eV_against_the_top_on_the_structures_mesh": -2.91, "parting_O1–O3_Å": 2.53, "bonded": "O to 2 Rh; O to 1 Rh"}}, "at_the_top": {"bonds_to_the_slab_Å": {"O1–Rh(s)": [2.1]}, "own_bonds_Å": {"O1–H2": 0.99, "O3–H4": 0.99}, "bader_charge_e": -0.22, "bader_charges_e": {"O1": -0.65, "H2": 0.55, "O3": -0.63, "H4": 0.5}, "work_function_eV": {"the_layer_alone": 4.13, "with_it": 4.55}, "wavenumbers_cm-1": "314i 57 73 120 177 289 357 585 977 1159 3288 3470", "to_the_nearest_spectators_Å": ["H4–H(l) 2.52", "O1–H(l) 2.53", "H4–H(l) 3.00"], "structure_Å": "O1 0.00 0.00 1.96; H2 0.64 -0.74 2.07; O3 -1.22 -0.68 2.84; H4 -1.71 -1.03 2.05; Rh(s) -0.19 0.04 -0.14; H(l) -4.20 -0.67 2.29; H(l) -0.77 2.37 2.38; H(l) -3.42 -3.46 2.44"}}, "notes": ["On the clean face, the saddle's mode hardly changes the reacting O–O distance, so it's mainly another motion, such as a turn, a slide or an approach to the slab.", "In RPBE the reactant lies above the free molecule at this structure, so barriers and rates from that state mean little there."], "doubts": ["The barrier to getting through the layer from the gas has no estimate here, and may be what limits this step.", "Some of these results are doubtful; see the notes after them."], "notes_on_the_results": {"doubts": ["In rev-vdW-DF2 1 of 3 starts of H2O2* on the clean face didn't stay as they were. The lowest of those became 2 OH*, 2.79 eV below the given state, which may be short-lived."]}, "run_times": ["a search for a fragment's layers with the learned potential PET-MAD (136 atoms): 3,012 s on 16 vCPUs (AMD EPYC).", "anneals by molecular dynamics, and relaxations with a learned potential, and not DFT (88 atoms): 107 s on one shared H100.", "relaxations with a learned potential, and not DFT (88 atoms): 1 s on one shared H100.", "rev-vdW-DF2 relaxation of a slab in our DFT code, 5 runs (88 atoms): 83 to 178 s each on 16 vCPUs (AMD EPYC, Intel Xeon).", "rev-vdW-DF2 single point on a slab in our DFT code, with a search for lower electronic states, 4 runs (88 to 92 atoms): 24 to 419 s each on 16 vCPUs (AMD EPYC).", "a search for a fragment's poses with the learned potential PET-MAD (68 atoms): 229 s on 16 vCPUs (AMD EPYC).", "a search for a step's saddles with the learned potential PET-MAD, 2 runs (68 to 92 atoms): 931 to 4,171 s each on 16 vCPUs (AMD EPYC, Intel Xeon).", "a search for a fragment's poses among spectators with the learned potential PET-MAD (92 atoms): 408 s on 16 vCPUs (AMD EPYC).", "rev-vdW-DF2 search for a saddle and its ends in our DFT code, with the learned potential PET-MAD choosing the steps (92 atoms): 948 s on 16 vCPUs (AMD EPYC).", "r²SCAN+rVV10 single point on a slab in our DFT code, with a search for lower electronic states, 2 runs (88 to 92 atoms): 127 to 910 s each on 16 vCPUs (AMD EPYC, Intel Xeon).", "optB88-vdW single point on a slab in our DFT code, with a search for lower electronic states, 2 runs (88 to 92 atoms): 74 to 81 s each on 16 vCPUs (AMD EPYC).", "RPBE single point on a slab in our DFT code, with a search for lower electronic states, 2 runs (88 to 92 atoms): 41 to 110 s each on 16 vCPUs (AMD EPYC, Intel Xeon).", "rev-vdW-DF2 force constants of an adsorbate by finite differences in our DFT code (92 atoms): 258 s on 16 vCPUs (AMD EPYC)."]}